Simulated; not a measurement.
{"formula": "ScI3", "space_group": "R-3", "property": "spin–orbit splittings at the band edges", "method": {"name": "r²SCAN with spin–orbit coupling", "program": "dft", "known_error": "In our tests on 11 semiconductors with no atom heavier than tellurium, r²SCAN's split-off energies were typically 5% under the measured ones (in Carrier and Wei, arXiv:cond-mat/0403409), while its gaps are usually too narrow, and its spin splittings have had only one test against measurement (Sakano et al., arXiv:1205.3005)."}, "notes": ["The bands, and so the gap, were made self-consistent with spin–orbit coupling, with no atom moved.", "The crystal has an inversion, which with time reversal keeps every level twofold, so no band's spins are split.", "Coordinates of k are in the reciprocal axes of the conventional cell.", "The remaining notes are on the crystal's structure and ground state.", "The gap of a halide in r²SCAN+rVV10 is typically 25 to 35% too narrow, by our tests.", "With spin–orbit coupling a gap in r²SCAN+rVV10 is usually too narrow, so it needn't be nearer the real one than the gap without."], "values": {"r²SCAN_gap_without_the_coupling_eV": 2.33, "r²SCAN_gap_with_the_coupling_eV": 1.98, "valence_top_at": "Γ", "conduction_bottom_at": "near k = (0.47, 0.04, 0.24)", "valence_spin_splitting_meV": 0, "valence_spin_splitting_coefficient_α_eV_Å": 0, "conduction_spin_splitting_meV": 0, "conduction_spin_splitting_coefficient_α_eV_Å": 0}, "structure": {"cell": {"a": 7.173, "c": 20.402}, "sites": [["Sc", "6c", 0, 0, 0.1664], ["I", "18f", 0.0007, 0.3459, 0.4182]], "relaxed_in": "r²SCAN+rVV10", "starting_structure": "a calculated one from the Materials Cloud three-dimensional crystals database, as copied in the data set Massive Atomic Diversity"}, "ground_state": {"method": "r²SCAN+rVV10", "program": "dft", "energy_above_hull_meV_per_atom": 0, "magnetic_order": "none"}, "notes_on_the_results": {"notes": ["Without the coupling, the valence edge at Γ has three levels within 18 meV. With it, the second pair of levels there lies 13 meV lower than the first, and the third 634 meV lower. The closest fit to one threefold level has a split-off energy of 628 meV. That doesn't count as a value, since without the coupling another level lies 386 meV lower, and the coupling here may be strong enough to mingle the two.", "Without the coupling, the conduction edge isn't a threefold level that lies clear of the other bands, so it gets no split-off energy."]}, "run_times": {"this_property": ["r²SCAN single point, 2 runs (8 atoms): 8 s (50 k-points) and 11 s (162 k-points) on 4 vCPUs (AMD EPYC).", "r²SCAN single point with band energies, 3 runs (8 atoms, 50 k-points): from 12 s (bands at 19 k-points) to 16 s (bands at 41 k-points) on 4 vCPUs (AMD EPYC), summing to 41 s.", "r²SCAN+SOC single point with band energies (8 atoms, 50 k-points, with a search for the band edges over many further k-points): 11 s on 16 vCPUs (AMD EPYC).", "Together these used 6.9 vCPU-minutes."]}}